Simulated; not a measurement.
{"formula": "Ta2FeB2", "space_group": "Immm", "property": "Bader charges", "method": {"name": "r²SCAN, with Bader's analysis of the density", "program": "our DFT code", "known_error": "In our tests on over 100 crystals, our DFT code's and VASP's mean charges of an element differed by 0.01 e in the median, and by about 0.3 e at most, in perchlorates, where our DFT code's match a calculation with all the electrons."}, "notes": ["A Bader charge is not an oxidation state: in a salt it's usually smaller, and in an alloy it also counts how the atoms share the space.", "Our own script averages the atoms' charges, and gives any maximum of the density on a bond between two like atoms of a non-metal or metalloid to those atoms.", "Electrons between the atoms, as in an electride, count as an atom's unless the density has a maximum there.", "The values leave out spin–orbit coupling.", "The remaining notes are on the crystal's structure and ground state.", "r²SCAN puts the magnetic metals Cr, Fe and Co too low in energy beside many of their compounds, so one that has been made can seem unstable, most of all where that element is among its competing phases.", "r²SCAN can give a metal moments that are too large, or that the real one lacks, and can choose the wrong order."], "values": {"mean_charges_e": {"Ta": 1.25, "Fe": -0.17, "B": -1.17}, "mean_basin_volumes_Å3": {"Ta": 12.6, "Fe": 11.1, "B": 9.8}}, "structure": {"cell": {"a": 3.243, "b": 4.761, "c": 7.241}, "sites": [["Ta", "4i", 0, 0, 0.29], ["Fe", "2b", 0, 0.5, 0.5], ["B", "4g", 0, 0.3081, 0]], "relaxed_in": "r²SCAN", "starting_structure": "a calculated one from the Alexandria database"}, "ground_state": {"method": "r²SCAN", "program": "our DFT code", "energy_above_hull_meV_per_atom": 60, "magnetic_order": "ferromagnetic"}, "notes_on_the_results": {"notes": ["The remaining notes are on the crystal's structure and ground state.", "The crystal lies 60 meV per atom above another structure of this formula, in space group P4/mbm."]}, "run_times": {"this_property": ["Our DFT code, r²SCAN single point with Bader charges (5 atoms, 1,920 k-points, spin-polarised): 2.3 min on 4 vCPUs (Intel Xeon)."]}}